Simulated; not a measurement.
{"formula": "Gd2W2O9", "space_group": "Cmcm", "property": "band gap", "method": {"name": "HSE06, without phonons or spin–orbit coupling, but for the values that name the coupling", "program": "dft", "known_error": "In our tests on 25 oxides of early transition metals to which it gave 2 to 4 eV, HSE06 missed the measured gap, mostly an edge of absorption, by 0.4 eV on average, and was usually too wide."}, "notes": ["That is with the moments along c, and is only an estimate, since a magnet's band edges may be other states in the two methods.", "Coordinates of k are in the reciprocal axes of the conventional cell.", "The remaining notes are on the crystal's structure and ground state.", "r²SCAN can choose the wrong magnetic order, or give one to a crystal that really has none."], "caution": "The crystal's structure or ground state is in some doubt; see the notes after the results.", "structure": {"cell": {"a": 15.49, "b": 11.803, "c": 7.144}, "sites": [["Gd", "8e", 0.2738, 0, 0], ["Gd", "8g", 0.1426, 0.2308, 0.25], ["W", "4a", 0, 0, 0], ["W", "4c", 0, 0.4529, 0.25], ["W", "8g", 0.1227, 0.7718, 0.25], ["O", "4b", 0, 0.5, 0], ["O", "4c", 0, 0.0581, 0.25], ["O", "4c", 0, 0.302, 0.25], ["O", "4c", 0, 0.7316, 0.25], ["O", "8g", 0.1192, 0.4692, 0.25], ["O", "8g", 0.2124, 0.0795, 0.25], ["O", "8g", 0.2317, 0.8439, 0.25], ["O", "16h", 0.0861, 0.1084, 0.5604], ["O", "16h", 0.1476, 0.3173, 0.5496]], "relaxed_in": "r²SCAN", "starting_structure": "a calculated one from the Materials Project"}, "values": {"band_gap_eV": 3.61, "gap_type": "indirect, but nearly direct", "valence_top_at": "zone-boundary point k = (0.5, 0.5, 0.5)", "conduction_bottom_at": "Γ", "least_direct_gap_eV": 3.64, "least_direct_gap_at": "zone-boundary point k = (1, 0, 0)", "band_gap_with_spin_orbit_eV": 3.49}, "ground_state": {"method": "r²SCAN", "program": "dft", "energy_above_hull_meV_per_atom": 58, "band_gap_eV": 2.6, "band_gap_with_spin_orbit_eV": 2.47, "magnetic_order": "antiferromagnetic", "kind_of_order_is_decided_in_this_method": false}, "notes_on_the_results": {"notes": ["The gap with spin–orbit coupling is HSE06's, less the 0.12 eV that the coupling takes from the gap in r²SCAN on this structure.", "The remaining notes are on the crystal's structure and ground state.", "The crystal's relaxation began in space group C222_1 with 52 atoms in the primitive cell, and ended within 0.03 Å of the higher symmetry of space group Cmcm.", "Another structure of this formula, one from the Materials Project in space group P2_1/c, lies 58 meV per atom below the crystal.", "The magnetic order is undecided, since the lowest states are too close to rank with confidence.", "The ground state's band edges weren't searched for again with spin–orbit coupling, so its gap with that may be too wide."]}, "run_times": {"this_property": ["HSE06 single point with band energies (52 atoms, 12 k-points, bands at 4 k-points, spin-polarised): 4.6 min on 32 vCPUs (Intel Xeon)."]}}